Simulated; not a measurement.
{"formula": "Sc3CrO6", "space_group": "R-3", "property": "cell", "units": {"volume": "Å³ per atom", "a": "Å", "c": "Å"}, "notes": ["A calculated cell leaves out zero-point and thermal expansion, unless its method names them.", "The starting structure is a calculated one from the Alexandria database, with 20 atoms in the primitive cell.", "The ground states with a U are in r²SCAN+U (U = 1 eV on Cr) and PBE+U (U = 2.8 eV on Cr).", "Each ground state has the lowest of a few collinear magnetic orders, which needn't be the real crystal's.", "A method without structure_from relaxed the crystal itself. Its time sums all of its runs on this crystal, with any search of magnetic orders. A method with structure_from starts from that ground state, whose runs its time leaves out, and so does one with relaxed_again_from, which then relaxes the crystal by its own method. Runs on elements and free atoms, which many crystals share, are mostly left out too. Machines differ, so like runs' times can differ severalfold. K-points are counted before symmetry."], "calculated": {"the local density approximation": [{"method": "LDA", "program": "our DFT code", "values": {"volume": 10.83, "a": 8.648, "c": 10.03}, "magnetic_order": "antiferromagnetic", "vCPU_hours": 1.3, "longest_run": "Our DFT code, LDA single point (80 atoms, 54 k-points, spin-polarised): 1.9 min on 16 vCPUs (AMD EPYC)"}], "GGAs": [{"method": "AM05", "program": "VASP 6.6.1", "values": {"volume": 11.19, "a": 8.735, "c": 10.162}, "magnetic_order": "ferromagnetic, undecided"}, {"method": "BLYP", "program": "our DFT code", "values": {"volume": 11.85, "a": 8.9, "c": 10.37}, "magnetic_order": "antiferromagnetic", "vCPU_hours": 2.8, "longest_run": "Our DFT code, BLYP single point (40 atoms, 108 k-points, spin-polarised): 4.5 min on 16 vCPUs (Intel Xeon)"}, {"method": "PBE", "program": "our DFT code", "values": {"volume": 11.54, "a": 8.823, "c": 10.275}, "magnetic_order": "antiferromagnetic", "vCPU_hours": 1.7, "longest_run": "Our DFT code, PBE single point with band energies (40 atoms, 108 k-points, bands at 59 k-points, spin-polarised): 73 s on 16 vCPUs (Intel Xeon)"}, {"method": "PBEsol", "program": "our DFT code", "values": {"volume": 11.16, "a": 8.729, "c": 10.146}, "magnetic_order": "antiferromagnetic", "vCPU_hours": 1.6, "longest_run": "Our DFT code, PBEsol single point (80 atoms, 54 k-points, spin-polarised): 77 s on 16 vCPUs (AMD EPYC)"}, {"method": "revPBE", "program": "our DFT code", "values": {"volume": 11.77, "a": 8.876, "c": 10.352}, "magnetic_order": "antiferromagnetic, undecided", "vCPU_hours": 1.4, "longest_run": "Our DFT code, revPBE single point (40 atoms, 108 k-points, spin-polarised): 85 s on 16 vCPUs (AMD EPYC)"}, {"method": "RPBE", "program": "our DFT code", "values": {"volume": 11.86, "a": 8.896, "c": 10.38}, "magnetic_order": "antiferromagnetic, undecided", "vCPU_hours": 1.6, "longest_run": "Our DFT code, RPBE single point (80 atoms, 54 k-points, spin-polarised): 69 s on 16 vCPUs (AMD EPYC)"}], "GGAs with dispersion forces": [{"method": "BEEF-vdW", "program": "VASP 6.6.1", "values": {"volume": 11.68, "a": 8.856, "c": 10.319}, "magnetic_order": "ferromagnetic, undecided"}, {"method": "optB86b-vdW", "program": "VASP 6.6.1", "values": {"volume": 11.33, "a": 8.771, "c": 10.202}, "magnetic_order": "ferromagnetic, undecided"}, {"method": "optB88-vdW", "program": "VASP 6.6.1", "values": {"volume": 11.42, "a": 8.795, "c": 10.229}, "magnetic_order": "ferromagnetic, undecided"}, {"method": "PBE+D3", "program": "our DFT code", "values": {"volume": 11.32, "a": 8.773, "c": 10.194}, "magnetic_order": "antiferromagnetic", "vCPU_hours": 1.5, "longest_run": "Our DFT code, PBE+D3 single point (80 atoms, 54 k-points, spin-polarised): 64 s on 16 vCPUs (AMD EPYC)"}, {"method": "rev-vdW-DF2", "program": "VASP 6.6.1", "values": {"volume": 11.35, "a": 8.777, "c": 10.21}, "magnetic_order": "ferromagnetic, undecided"}, {"method": "revPBE+D3", "program": "our DFT code", "values": {"volume": 11.33, "a": 8.775, "c": 10.192}, "magnetic_order": "antiferromagnetic", "vCPU_hours": 2.9, "longest_run": "Our DFT code, revPBE+D3 single point (80 atoms, 54 k-points, spin-polarised): 7.4 min on 16 vCPUs (Intel Xeon)"}, {"method": "rVV10", "program": "VASP 6.6.1", "values": {"volume": 11.65, "a": 8.853, "c": 10.295}, "magnetic_order": "ferromagnetic, undecided"}, {"method": "vdW-DF-cx", "program": "VASP 6.6.1", "values": {"volume": 11.24, "a": 8.747, "c": 10.175}, "magnetic_order": "ferromagnetic, undecided"}, {"method": "vdW-DF2", "program": "VASP 6.6.1", "values": {"volume": 12.04, "a": 8.948, "c": 10.419}, "magnetic_order": "ferromagnetic, undecided"}, {"method": "vdW-DF3-opt2", "program": "VASP 6.6.1", "values": {"volume": 11.3, "a": 8.765, "c": 10.193}, "magnetic_order": "ferromagnetic, undecided"}], "meta-GGAs": [{"method": "LAK", "program": "VASP 6.6.1", "values": {"volume": 11.61, "a": 8.836, "c": 10.304}, "magnetic_order": "ferromagnetic, undecided"}, {"method": "MS2", "program": "VASP 6.6.1", "values": {"volume": 11.34, "a": 8.767, "c": 10.219}, "magnetic_order": "ferromagnetic, undecided"}, {"method": "revTPSS", "program": "VASP 6.6.1", "values": {"volume": 11.41, "a": 8.787, "c": 10.24}, "magnetic_order": "ferromagnetic, undecided"}, {"method": "r²SCAN", "program": "our DFT code", "values": {"volume": 11.34, "a": 8.771, "c": 10.213}, "magnetic_order": "antiferromagnetic, undecided", "vCPU_hours": 1.8, "longest_run": "Our DFT code, r²SCAN single point (80 atoms, 54 k-points, spin-polarised): 2.0 min on 16 vCPUs (Intel Xeon)"}, {"method": "r²SCAN+D3", "program": "our DFT code", "values": {"volume": 11.24, "a": 8.748, "c": 10.179}, "magnetic_order": "antiferromagnetic, undecided", "vCPU_hours": 1.8, "longest_run": "Our DFT code, r²SCAN+D3 single point (80 atoms, 54 k-points, spin-polarised): 1.8 min on 16 vCPUs (Intel Xeon)"}, {"method": "r²SCAN+D4", "program": "our DFT code", "values": {"volume": 11.25, "a": 8.75, "c": 10.183}, "magnetic_order": "antiferromagnetic, undecided", "vCPU_hours": 1.5, "longest_run": "Our DFT code, r²SCAN+D4 single point with band energies (40 atoms, 108 k-points, bands at 43 k-points, spin-polarised): 72 s on 16 vCPUs (AMD EPYC)"}, {"method": "r²SCAN+rVV10", "program": "our DFT code", "values": {"volume": 11.26, "a": 8.753, "c": 10.184}, "magnetic_order": "antiferromagnetic, undecided", "vCPU_hours": 1.6, "longest_run": "Our DFT code, r²SCAN+rVV10 single point with band energies (40 atoms, 108 k-points, bands at 43 k-points, spin-polarised): 74 s on 16 vCPUs (AMD EPYC)"}, {"method": "SCAN", "program": "VASP 6.6.1", "values": {"volume": 11.28, "a": 8.754, "c": 10.199}, "magnetic_order": "ferromagnetic, undecided"}], "functionals with a Hubbard U": [{"method": "PBE+U", "program": "our DFT code", "values": {"volume": 11.61, "a": 8.83, "c": 10.314}, "magnetic_order": "ferromagnetic, undecided", "vCPU_hours": 1.2, "longest_run": "Our DFT code, PBE+U single point (80 atoms, 54 k-points, spin-polarised): 71 s on 16 vCPUs (AMD EPYC)"}, {"method": "r²SCAN+U", "program": "our DFT code", "values": {"volume": 11.36, "a": 8.773, "c": 10.225}, "magnetic_order": "ferromagnetic, undecided", "vCPU_hours": 1.6, "longest_run": "Our DFT code, r²SCAN+U single point (80 atoms, 54 k-points, spin-polarised): 93 s on 16 vCPUs (AMD EPYC)"}], "hybrid functionals": [{"method": "B3LYP", "program": "our DFT code", "values": {"volume": 11.56, "a": 8.821, "c": 10.293}, "magnetic_order": "antiferromagnetic, undecided", "vCPU_hours": 5.1, "longest_run": "Our DFT code, B3LYP single point (40 atoms, 2×2×2 k-mesh, spin-polarised): 4.7 min on 16 vCPUs (Intel Xeon)"}, {"method": "HSE06", "program": "our DFT code", "values": {"volume": 11.3, "a": 8.753, "c": 10.217}, "magnetic_order": "antiferromagnetic, undecided", "vCPU_hours": 4.2, "longest_run": "Our DFT code, HSE06 single point (40 atoms, 2×2×2 k-mesh, spin-polarised): 3.7 min on 16 vCPUs (AMD EPYC)"}, {"method": "HSE06+D3", "program": "our DFT code", "values": {"volume": 11.06, "a": 8.696, "c": 10.129}, "magnetic_order": "antiferromagnetic, undecided", "vCPU_hours": 4.6, "longest_run": "Our DFT code, HSE06 single point with band energies (40 atoms, 16 k-points, bands at 2 k-points, spin-polarised): 4.9 min on 16 vCPUs (AMD EPYC)"}, {"method": "HSEsol", "program": "our DFT code", "values": {"volume": 11.04, "a": 8.69, "c": 10.131}, "magnetic_order": "antiferromagnetic, undecided", "vCPU_hours": 7.1, "longest_run": "Our DFT code, HSEsol relaxation (40 atoms, 2×2×2 k-mesh, spin-polarised, 5 steps): 7.5 min on 16 vCPUs (AMD EPYC)"}, {"method": "PBE0", "program": "our DFT code", "values": {"volume": 11.3, "a": 8.753, "c": 10.216}, "magnetic_order": "antiferromagnetic, undecided", "vCPU_hours": 4.9, "longest_run": "Our DFT code, PBE0 single point (40 atoms, 2×2×2 k-mesh, spin-polarised): 4.8 min on 16 vCPUs (AMD EPYC)"}, {"method": "r²SCAN0", "program": "our DFT code", "values": {"volume": 11.21, "a": 8.731, "c": 10.185}, "magnetic_order": "antiferromagnetic, undecided", "vCPU_hours": 6.2, "longest_run": "Our DFT code, r²SCAN0 single point (40 atoms, 2×2×2 k-mesh, spin-polarised): 4.6 min on 16 vCPUs (Intel Xeon)"}, {"method": "r²SCANh", "program": "our DFT code", "values": {"volume": 11.28, "a": 8.754, "c": 10.202}, "magnetic_order": "antiferromagnetic, undecided", "vCPU_hours": 4.3, "longest_run": "Our DFT code, r²SCANh single point with band energies (40 atoms, 16 k-points, bands at 2 k-points, spin-polarised): 3.1 min on 16 vCPUs (Intel Xeon)"}]}, "without_a_value": [{"methods": ["r²SCAN-L in VASP"], "why": "Our set-up doesn't run it."}, {"methods": ["OFR2 in VASP"], "why": "Our set-up doesn't run it."}]}